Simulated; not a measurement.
{"formula": "SrEuI2F2", "space_group": "P4mm", "property": "electric field gradients and quadrupole couplings", "method": {"name": "r²SCAN+rVV10", "program": "dft", "known_error": "In our tests on 74 crystals, none a known magnet or with a U, 83 quadrupole couplings lay typically 10% from the measured ones, but small ones can be far off, and in four salts with nearly degenerate d orbitals Fe's Mössbauer splittings were mostly 1.6 to 3 times too large."}, "notes": ["The gradients are for atoms at rest. Vzz is the tensor's principal value of largest size. A coupling is the size of eQVzz/h, for the isotope's tabulated quadrupole moment Q (Stone, IAEA, INDC(NDS)-0833, 2021). A site's number counts its element's sites in the structure's order.", "Spin–orbit coupling is left out, which can move the gradients at and beside Eu and I. In our tests it moved some heavy elements' by next to nothing, and Bi's in Bi₂Se₃ by over half.", "We haven't compared a gradient at Eu with measurement, so the known error doesn't cover it.", "The gradients are those of the magnetic state, whose order, uneven filling of the orbitals or slight distortion can give a site a gradient or an asymmetry that the structure's symmetry forbids. Where it makes a site's atoms differ, the largest is given. An NQR line leaves out the hyperfine field of that order, which would split it.", "The remaining notes are on the crystal's structure and ground state.", "r²SCAN can make the volume of a compound of divalent Eu 5% too small.", "r²SCAN puts europium's filled 4f states too high, so the real gap may be much wider than r²SCAN's.", "With spin–orbit coupling a gap in r²SCAN+rVV10 is usually too narrow, so it needn't be nearer the real one than the gap without.", "r²SCAN+rVV10 can choose the wrong magnetic order, or give one to a crystal that really has none."], "caution": "The crystal's structure or ground state is in some doubt; see the notes after the results.", "values": {"sites": {"Sr": {"Vzz_1e21_V_per_m2": 3.71, "asymmetry": 0.0, "isotope": "87Sr", "quadrupole_coupling_size_MHz": 27.3, "highest_NQR_line_MHz": 4.56}, "Eu": {"Vzz_1e21_V_per_m2": 8.23, "asymmetry": 0.0, "isotope": "151Eu", "quadrupole_coupling_size_MHz": 180, "highest_NQR_line_MHz": 53.9}, "I1": {"Vzz_1e21_V_per_m2": -5.44, "asymmetry": 0.0, "Vzz_axis": "along c", "isotope": "127I", "quadrupole_coupling_size_MHz": 90.5, "highest_NQR_line_MHz": 27.1}, "I2": {"Vzz_1e21_V_per_m2": -3.91, "asymmetry": 0.0, "Vzz_axis": "along c", "isotope": "127I", "quadrupole_coupling_size_MHz": 65.1, "highest_NQR_line_MHz": 19.5}, "F": {"Vzz_1e21_V_per_m2": 0.56, "asymmetry": 0.21}}}, "structure": {"cell": {"a": 4.221, "c": 8.777}, "sites": [["Sr", "1a", 0, 0, 0], ["Eu", "1b", 0.5, 0.5, 0.3053], ["I", "1a", 0, 0, 0.4808], ["I", "1b", 0.5, 0.5, 0.8167], ["F", "2c", 0.5, 0, 0.151]], "relaxed_in": "r²SCAN+rVV10", "starting_structure": "a calculated one from the Open Quantum Materials Database"}, "ground_state": {"method": "r²SCAN+rVV10", "program": "dft", "energy_above_hull_meV_per_atom": 0, "magnetic_order": "ferromagnetic", "kind_of_order_is_decided_in_this_method": false}, "notes_on_the_results": {"notes": ["By Löwdin's projections, I1's p orbital along the axis of Vzz holds 1.80 electrons, and the two across it 1.75 each on average; I2's p orbital along the axis of Vzz holds 1.80 electrons, and the two across it 1.77 each on average. These counts move charge from anions to cations, so they compare only between sites with like neighbours, and to about 0.03 electron. In our tests an imbalance of under 0.2 electron followed the gradient poorly.", "The remaining notes are on the crystal's structure and ground state.", "The magnetic order is undecided, since the lowest states are too close to rank with confidence.", "The gap depends on the order: in r²SCAN+rVV10 and on the same k-points, another state, with opposed spins and no net moment, has a gap that is 0.10 eV wider."]}, "run_times": {"this_property": ["r²SCAN+rVV10 single point with electric field gradients (6 atoms, 392 k-points, spin-polarised): 56 s on 4 vCPUs (Intel Xeon).", "r²SCAN+rVV10 single point (6 atoms, 392 k-points, spin-polarised): 77 s on 4 vCPUs (Intel Xeon).", "Together these used 8.9 vCPU-minutes."]}}